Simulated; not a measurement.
{"formula": "Sc4Ni2RhCu", "space_group": "R-3m", "property": "plasma frequency and Fermi velocity", "method": {"name": "r²SCAN", "program": "The DFT code and BoltzTraP2 26.3.1", "known_error": "In our tests on 28 metals, its plasma frequencies missed the measured ones by 13% in the median and were mostly too high, most of all in the magnets Fe and FeSn, at 1.7 and 2.6 times the measured."}, "notes": ["BoltzTraP2 interpolated the bands from 396 irreducible k-points. The sums over the Fermi surface are at 300 K, without spin–orbit coupling. The plasma frequency is Drude's, unscreened. All electrons are taken to have one mean free path λ, which isn't calculated. Correlations that make electrons heavier are left out."], "structure": {"cell": {"a": 4.502, "c": 22.165}, "sites": [["Sc", "6c", 0, 0, 0.1244], ["Sc", "6c", 0, 0, 0.3749], ["Ni", "6c", 0, 0, 0.2513], ["Rh", "3a", 0, 0, 0], ["Cu", "3b", 0, 0, 0.5]], "relaxed_in": "r²SCAN", "starting_structure": "a calculated one from the Alexandria database"}, "values": {"plasma_frequency_eV": 4.98, "rms_fermi_velocity_1e5_m_per_s": 5.19, "resistivity_times_mean_free_path_1e-16_ohm_m2": 10.9, "lowest_plasma_frequency_eV": 4.9, "highest_plasma_frequency_eV": 5.01, "resistivity_times_mean_free_path_along_best_axis_1e-16_ohm_m2": 10.8, "resistivity_times_mean_free_path_along_worst_axis_1e-16_ohm_m2": 11.2}, "ground_state": {"method": "r²SCAN", "program": "dft", "energy_above_hull_meV_per_atom": 6, "magnetic_order": "none"}, "notes_on_the_results": {"notes": ["The plasma frequency is 5.01 eV in the ab plane and 4.90 along c, with a root mean square of 4.98. On their own k-mesh, these sums have 0.57 states per eV and atom at the Fermi level.", "The resistivity times λ is 10.8 × 10⁻¹⁶ Ω m² in the ab plane and 11.2 along c, with a harmonic mean of 10.9."]}, "run_times": {"this_property": ["r²SCAN single point with band energies, 2 runs (8 atoms, 392 k-points): 18 s (bands at 58 k-points) and 20 s (bands at 169 k-points) on 4 vCPUs (AMD EPYC).", "r²SCAN single point with band energies, 3 runs (8 atoms, 392 k-points): from 10 s to 13 s (both of those: bands at 320 k-points) on 16 vCPUs (AMD EPYC), summing to 36 s.", "BoltzTraP2, band interpolation and Boltzmann transport, 3 runs (8 atoms, 4 bands): from 5 s (58 irreducible k-points) to 8 s (396 irreducible k-points) on 4 vCPUs (Intel Xeon), summing to 19 s.", "Together these used 13 vCPU-minutes."]}}